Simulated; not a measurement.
{"series": "The resistivity of foreign atoms between the sites of Ta", "what_changes": "the foreign element", "about": "These values are gathered from the members' own records, and the series may have further members that aren't given here. A pair of members is compared in the methods that have both. The methods disagree on it if two put it in opposite orders, each by more than any stated margin, and it's otherwise too close to tell if one is within that margin. Signs are counted likewise. A percentage is null where the mean size is within the margin. Agreement between methods doesn't show that they're right.", "quantities": [{"quantity": "the added resistivity in the dilute limit, in µΩ·cm per at.%, as a mean over directions", "methods_and_checks": ["The cold residual resistivity of a lone relaxed defect, by plane-wave PAW DFT, with no spin–orbit coupling. This method passed its lab check on elemental metals. The main method differed from the measured residual resistivities of 67 solutes and vacancies, in 12 elemental metals, by 30% on average, where our limit for passing is 35%. The 6 vacancies were off by a factor of 1.6 on average (5 too high), and the 12 solutes in cobalt by a factor of 1.6 on average (11 too low). The worst was a magnetic solute, too low by a factor of 4.9 in r²SCAN, but within a quarter in three other functionals. The main method differed from 6 less certain values, among them Ru's only two, by a factor of 2.3 on average. We found no measurement for Rh, Ir or a compound."], "members": [{"member": "H", "r²SCAN": 0.685, "PBEsol": 0.641, "RPBE": 0.68, "LAK": 0.737}, {"member": "B", "r²SCAN": 5.95, "PBEsol": 5.51, "RPBE": 5.81, "LAK": 6.63}, {"member": "C", "r²SCAN": 5.18, "PBEsol": 4.81, "RPBE": 5.07, "LAK": 5.81}, {"member": "N", "r²SCAN": 4.68, "PBEsol": 4.35, "RPBE": 4.59, "LAK": 5.27}, {"member": "O", "r²SCAN": 4.55, "PBEsol": 4.22, "RPBE": 4.48, "LAK": 5.14}, {"member": "F", "r²SCAN": 5.33, "PBEsol": 4.96, "RPBE": 5.31, "LAK": 6.12}, {"member": "P", "r²SCAN": 8.8, "PBEsol": 8.1, "RPBE": 8.62, "LAK": 9.89}, {"member": "S", "r²SCAN": 7.82, "PBEsol": 7.2, "RPBE": 7.67, "LAK": 8.8}, {"member": "Cl", "r²SCAN": 7.59, "PBEsol": 6.98, "RPBE": 7.48, "LAK": 8.62}], "agreement": {"margin": 0.1, "all methods": {"on_each_member's_sign": {"agree": 9, "disagree": 0}, "on_each_pair's_order": {"agree": 36, "disagree": 0}}, "PBEsol against r²SCAN": {"on_each_member's_sign": {"agree": 9, "disagree": 0}, "on_each_pair's_order": {"agree": 36, "disagree": 0}, "mean_difference": -0.424, "mean_absolute_difference_as_percent_of_the_mean_size": 7.5, "mean_absolute_difference_in_changes_between_members_as_percent_of_their_mean_size": 8.4}, "RPBE against r²SCAN": {"on_each_member's_sign": {"agree": 9, "disagree": 0}, "on_each_pair's_order": {"agree": 36, "disagree": 0}, "mean_difference": -0.0972, "mean_absolute_difference_as_percent_of_the_mean_size": 1.7, "mean_absolute_difference_in_changes_between_members_as_percent_of_their_mean_size": 2.6}, "LAK against r²SCAN": {"on_each_member's_sign": {"agree": 9, "disagree": 0}, "on_each_pair's_order": {"agree": 36, "disagree": 0}, "mean_difference": 0.715, "mean_absolute_difference_as_percent_of_the_mean_size": 12.7, "mean_absolute_difference_in_changes_between_members_as_percent_of_their_mean_size": 13.1}}}]}